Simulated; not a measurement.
{"formula": "MgV2O6", "space_group": "C2/m", "property": "refractive index and optical absorption", "method": {"name": "r²SCAN by independent particles, moved to HSE06's gap, without excitons, local fields, phonons or spin–orbit coupling", "program": "dft", "known_error": "In our tests on 54 crystals with direct gaps over 1.2 eV, it missed the refractive index measured below the gap by 3% on average, while Abbe numbers were about a quarter too high, and absorption near the edge was often only half the measured."}, "notes": ["The onsets share the error of HSE06's gap. In our tests on 35 oxides of early transition metals to which it gave over 4 eV, HSE06's gap was always wider than the measured one, mostly an edge of absorption, by 1.0 eV on average.", "Coordinates of k are in the reciprocal axes of the conventional cell.", "The remaining notes are on the crystal's structure and ground state.", "A crystal with this formula and space group has been made, but this one began from another, predicted structure, and needn't have the same arrangement of atoms.", "In our tests on thirteen oxides of pentavalent V, the gap in r²SCAN was from 13% narrower than the measured one to 30% wider, and more often wider."], "caution": "The crystal's structure or ground state is in some doubt; see the notes after the results.", "structure": {"cell": {"a": 9.733, "b": 3.46, "c": 6.996, "beta": 98.61}, "sites": [["Mg", "2a", 0, 0, 0], ["V", "4i", 0.2523, 0, 0.6903], ["O", "4i", 0.1035, 0, 0.7694], ["O", "4i", 0.2217, 0, 0.392], ["O", "4i", 0.3791, 0, 0.8815]], "relaxed_in": "r²SCAN", "starting_structure": "a calculated one from the Alexandria database"}, "values": {"refractive_index_at_long_wavelengths": 2.04, "electronic_permittivity": 4.16, "refractive_index_at_589_nm": 2.11, "refractive_index_at_589_nm_by_polarisation": {"at 16° from c": 2.06, "along b": 2.06, "at 25° from a": 2.2}, "birefringence_at_long_wavelengths": 0.132, "birefringence_at_589_nm": 0.138, "abbe_number": 21, "onset_of_direct_absorption_at_1_per_μm_eV": 4.42, "onset_above_band_gap_eV": 0.21, "onset_of_direct_absorption_at_10_per_μm_eV": 4.64, "direct_absorption_at_589_nm_per_μm": 0, "efficiency_of_an_ideal_solar_cell_0.5_μm_thick_by_direct_absorption_percent": 0.0}, "ground_state": {"method": "r²SCAN", "program": "dft", "energy_above_hull_meV_per_atom": 19, "magnetic_order": "none"}, "notes_on_the_results": {"notes": ["Every transition is moved up by 1.23 eV, which makes the least direct gap 4.35 eV, as in HSE06. The band gap in HSE06 is 4.21 eV, and without phonons nothing is absorbed between the two.", "The transition across r²SCAN's least direct gap, at the zone-boundary point k = (0.5, 0.5, 0), is forbidden or nearly so: its Kane energy 2|p|²/m is under 0.01 eV. No transition at that point up to 3.0 eV higher has a mean Kane energy of 1 eV.", "Some polarisation reaches 1 per μm at 4.40 eV, and at 4.58 eV all of them do, a spread of 0.18 eV. The first polarisation lies along b and the last at 21° from c, 90° apart.", "Up to 11 eV, the mean ε₂, smoothed, has peaks of 5.6 at 5.6 eV, 6.1 at 7.0 eV, 5.3 at 8.3 eV and 3.9 at 9.8 eV.", "The remaining notes are on the crystal's structure and ground state.", "The crystal lies 19 meV per atom above another structure of this formula, one built by analogy with a form of NiV₂O₆, in space group C2/c.", "Another structure of this formula, a measured one (COD 1522587) in space group C2/m too but 13% smaller in volume, lies 6 meV per atom below the crystal."]}, "run_times": {"this_property": ["HSE06 single point with band energies (9 atoms, 96 k-points, bands at 4 k-points): 16 s on 16 vCPUs (AMD EPYC).", "r²SCAN single point with independent-particle optics, 2 runs (9 atoms, 162 k-points): 11 s (1 k-point for the optics, 25 empty bands) and 3.1 min (37 empty bands) on 4 vCPUs (AMD EPYC).", "Together these used 18 vCPU-minutes."]}}